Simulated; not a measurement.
{"material": "amorphous SiO₂/largely crystalline HfO₂ with an oxide layer of 75% W and 25% Y", "family": "dipole layers between amorphous silica and largely crystalline hafnia", "design": {"dopant": "Y", "codopant": "W", "share": 75}, "added_cations_1e14_per_cm2": {"W": 5.44, "Y": 1.81}, "method": "Learned potentials made this structure. NEP89 quenched the two films, and PET-MAD relaxed them, and then, with every mass set to 25 u, melted the middle of the stack at 5000 K, held it at 3200 K for 4.5 ps, cooled it to 1400 K in 9 ps and then to 100 K, and relaxed it. r²SCAN at 500 eV (PAW, Γ point, dipole correction) then relaxed it for up to 12 steps, towards 0.12 eV/Å. Atoms tagged 0 stayed where the potentials put them, and those tagged 2 moved as one body. The undoped stacks' and crystalline oxides' values were calculated beforehand in the DFT code, with the same PAW files. A threshold shift is the vacuum step of a blank, which is the same stack with a layer of HfO₂, less this stack's.", "check_against_measurements": "This method missed its check: for six elements, differences between mean shifts were 0.32 V off, where 0.25 was allowed and predicting no change gives 0.44. That supports a large change's direction, and not its size. The other quantities are unchecked. No measured shift was compared for W. Measured with Y alone, in other stacks: −0.14 V for 0.1 nm of its oxide, and −0.22 V for 0.7 nm (Zheng et al., IEEE Transactions on Electron Devices, 2022).", "limits": "There is no silicon channel, gate metal or fixed charge, and the layer was put at the interface by hand. The potentials have no explicit long-range electrostatics. PET-MAD's energies favour large dipoles more than r²SCAN's do, so it probably exaggerates differences between layers. The slab's free faces can set its gap. The melt's height is fixed by an assumed volume for each oxide, which the added thickness mostly repeats.", "note": "This is one small glass. Its step scatters from glass to glass by 0.6 to 1.2 V, depending on the layer, so only the mean of many is a prediction. A state's shares are as the DFT code divides it among the atoms, and another division would give other shares.", "zero_of_the_shifts": "The blank only adds HfO₂ to HfO₂, which should shift nothing, yet its vacuum step lies 0.26 ± 0.05 V from that of the stack with no layer, for an unknown cause. So the zero of these shifts is unsure by about that much, and those from the blank were mostly more negative than the measured ones. This layer's mean shift is negative from the blank and positive from the stack with no layer, so the calculation doesn't show which way it moves a threshold.", "threshold_shift_of_all_cells_V": {"mean": -0.235, "standard_error": 0.076, "cells": 127, "mean_from_the_stack_with_no_layer": 0.027}, "r2SCAN": {"vacuum_step_hafnia_less_silica_eV": -0.781, "slab_gap_eV": 2.392, "highest_filled_state_shares": {"O": 0.95, "Si": 0.0, "Hf": 0.05, "W": 0.0, "Y": 0.0}, "lowest_empty_state_shares": {"O": 0.38, "Si": 0.03, "Hf": 0.0, "W": 0.59, "Y": 0.0}, "threshold_shift_V": -0.763, "largest_force_left_eV_per_angstrom": 0.119, "dopants": {"W": {"effective_coordination_number": 4.45, "oxygen_bond_angstrom": 1.826, "share_of_its_oxygens_on_Si": 0.37, "share_of_its_oxygens_on_Hf": 0.3}, "Y": {"effective_coordination_number": 4.92, "oxygen_bond_angstrom": 2.241, "share_of_its_oxygens_on_Si": 0.73, "share_of_its_oxygens_on_Hf": 0.18}}, "Si_O_Si_bridges": 38, "oxygens_on_one_Si": 20, "O_O_bonds": 0}, "structure_from_the_learned_potentials": {"cell_angstrom": [10.5, 10.5, 31.0], "elements": "O Si Si Si O O O Si O O O O O O O Si O O Si Si O O Si O O Si O O Si O Si O Si O Si O O O Si O O O O O Si Si O O O Si O O O O Si O O Si O O O O O Si O Si O Si Si Si O O O O O Hf O Hf O O Hf Hf Hf Hf Hf O O O Hf O O O O Hf O Hf O O O O O O O O O O O O O Hf O Hf Hf O Hf Hf O O O O Hf Hf O O O Hf O O Hf O Hf Hf Hf O O O Hf O O O O Hf O O O W O W W O Y O O W O W O O Y O O O O O O O O O O O O W O", "tags": "11101010011010101100010010001110100001111110111101101010100001010011101011112111111121212122222122121222122212212221111121112221112222112212212111111111111111111111111111111", "positions_angstrom": [[9.502, 8.62, 13.552], [6.547, 9.514, 10.7], [0.722, 4.327, 11.344], [6.634, 8.382, 7.736], [7.825, 2.076, 12.584], [3.826, 2.789, 9.051], [10.112, 8.083, 11.084], [9.465, 2.589, 8.504], [0.504, 2.255, 8.04], [8.16, 5.228, 13.288], [1.902, 7.335, 10.259], [0.215, 10.23, 7.997], [3.511, 5.83, 15.445], [9.564, 5.928, 6.316], [6.726, 0.638, 10.658], [0.152, 10.073, 6.362], [8.879, 2.258, 10.031], [6.454, 3.169, 10.86], [8.408, 1.641, 6.067], [4.251, 2.934, 7.511], [5.741, 6.997, 7.738], [0.157, 2.276, 15.182], [5.97, 5.375, 7.659], [7.142, 5.053, 6.595], [6.303, 5.801, 11.682], [5.689, 0.572, 6.329], [8.088, 7.968, 7.193], [10.138, 7.206, 8.627], [0.515, 1.277, 11.693], [10.029, 10.401, 19.895], [5.928, 4.66, 10.607], [8.391, 1.663, 7.702], [3.48, 3.304, 10.524], [6.766, 9.087, 9.178], [2.854, 0.858, 6.375], [1.548, 0.157, 5.703], [4.211, 0.313, 5.659], [1.192, 0.976, 10.232], [0.339, 7.023, 10.077], [7.763, 2.657, 14.974], [1.947, 3.781, 10.499], [7.745, 9.028, 11.693], [2.823, 2.57, 14.551], [4.683, 4.481, 7.212], [6.817, 9.278, 18.486], [4.923, 6.703, 15.607], [5.824, 6.344, 14.308], [10.494, 2.898, 11.866], [3.076, 2.492, 6.45], [6.692, 2.477, 13.746], [3.726, 2.253, 11.751], [6.43, 4.784, 9.095], [10.449, 5.449, 10.491], [9.149, 4.119, 8.107], [6.585, 5.375, 13.249], [2.651, 0.53, 7.985], [5.177, 8.84, 11.118], [9.586, 7.378, 7.093], [9.504, 0.503, 5.668], [8.792, 3.213, 5.668], [6.974, 1.133, 5.478], [4.32, 4.658, 10.696], [6.045, 9.573, 6.823], [7.53, 1.991, 10.96], [5.433, 1.809, 7.366], [8.686, 4.574, 6.613], [9.848, 0.16, 11.88], [9.31, 9.112, 11.993], [1.605, 2.952, 15.562], [1.196, 0.878, 8.619], [5.936, 3.892, 13.505], [10.424, 8.464, 6.196], [8.237, 10.324, 21.596], [1.531, 2.427, 21.834], [8.72, 4.939, 21.141], [10.002, 9.036, 21.384], [10.176, 1.301, 23.706], [3.363, 1.562, 21.206], [5.026, 7.896, 21.901], [6.323, 5.566, 20.327], [2.023, 4.461, 18.482], [8.246, 6.575, 20.191], [3.187, 8.819, 21.286], [6.38, 9.376, 21.466], [6.676, 5.08, 25.095], [9.435, 3.747, 17.054], [4.928, 9.032, 25.459], [5.012, 2.749, 21.888], [4.928, 7.664, 23.989], [0.854, 5.866, 17.607], [3.172, 3.83, 23.509], [6.676, 6.548, 23.7], [10.18, 3.829, 23.512], [10.176, 5.079, 25.098], [3.174, 1.3, 23.704], [8.366, 1.273, 20.131], [4.923, 3.783, 25.46], [1.429, 9.029, 25.461], [2.572, 9.475, 17.41], [10.175, 6.548, 23.705], [2.332, 10.475, 20.648], [1.428, 3.782, 25.472], [1.425, 0.972, 25.522], [8.426, 0.975, 25.52], [3.385, 6.096, 12.776], [8.422, 6.227, 25.519], [6.683, 3.828, 23.512], [4.927, 0.973, 25.514], [4.816, 0.911, 17.108], [4.927, 2.414, 23.988], [6.684, 9.077, 23.506], [10.35, 3.552, 21.255], [1.425, 7.664, 23.986], [1.425, 6.225, 25.519], [8.427, 7.666, 23.987], [4.99, 6.556, 19.037], [9.377, 5.912, 15.378], [6.743, 2.665, 19.816], [9.802, 2.528, 19.702], [1.336, 8.109, 21.83], [10.176, 10.326, 25.092], [8.991, 1.712, 16.429], [4.712, 10.46, 21.553], [4.379, 8.255, 15.45], [3.178, 6.549, 23.704], [6.678, 10.329, 25.091], [10.178, 9.078, 23.505], [6.708, 8.042, 19.616], [6.693, 3.854, 21.414], [8.369, 7.783, 21.834], [1.425, 2.416, 23.996], [8.428, 2.418, 23.993], [3.175, 10.325, 25.091], [8.431, 3.783, 25.47], [3.384, 0.181, 15.075], [8.407, 6.135, 18.143], [3.175, 5.078, 25.096], [6.68, 1.3, 23.701], [4.134, 2.112, 19.4], [4.928, 6.226, 25.522], [8.43, 9.032, 25.462], [10.288, 9.358, 18.187], [3.175, 9.077, 23.504], [8.336, 2.52, 21.839], [1.543, 7.437, 14.186], [5.644, 2.106, 18.276], [7.5, 1.571, 17.778], [2.217, 5.873, 14.093], [9.663, 5.499, 17.044], [10.319, 0.555, 17.303], [3.374, 8.018, 11.672], [1.974, 2.98, 17.129], [10.177, 8.218, 16.434], [4.009, 9.779, 16.503], [3.535, 10.067, 12.659], [8.884, 8.804, 15.271], [5.52, 9.097, 17.572], [1.223, 4.538, 15.178], [9.625, 3.959, 13.968], [6.621, 0.004, 19.557], [1.052, 4.595, 20.126], [0.943, 4.998, 12.804], [8.27, 9.274, 17.804], [3.661, 7.856, 19.611], [9.866, 7.828, 19.711], [1.609, 1.134, 12.841], [5.447, 6.453, 17.096], [8.512, 0.047, 15.282], [7.399, 8.003, 15.447], [5.391, 1.453, 13.745], [5.51, 3.538, 17.394], [3.506, 1.191, 13.331], [3.744, 5.073, 18.986]]}, "structure_after_r2SCAN": {"cell_angstrom": [10.5, 10.5, 31.0], "elements": "O Si Si Si O O O Si O O O O O O O Si O O Si Si O O Si O O Si O O Si O Si O Si O Si O O O Si O O O O O Si Si O O O Si O O O O Si O O Si O O O O O Si O Si O Si Si Si O O O O O Hf O Hf O O Hf Hf Hf Hf Hf O O O Hf O O O O Hf O Hf O O O O O O O O O O O O O Hf O Hf Hf O Hf Hf O O O O Hf Hf O O O Hf O O Hf O Hf Hf Hf O O O Hf O O O O Hf O O O W O W W O Y O O W O W O O Y O O O O O O O O O O O O W O", "tags": "11101010011010101100010010001110100001111110111101101010100001010011101011112111111121212122222122121222122212212221111121112221112222112212212111111111111111111111111111111", "positions_angstrom": [[9.602, 8.579, 13.547], [6.613, 9.525, 10.706], [0.812, 4.351, 11.383], [6.634, 8.382, 7.736], [7.934, 2.025, 12.569], [3.826, 2.789, 9.051], [10.177, 8.098, 11.074], [9.465, 2.589, 8.504], [0.504, 2.255, 8.04], [8.341, 5.25, 13.302], [1.955, 7.363, 10.223], [0.215, 10.23, 7.997], [3.696, 5.921, 15.435], [9.564, 5.928, 6.316], [6.767, 0.649, 10.635], [0.152, 10.073, 6.362], [8.948, 2.24, 10.036], [6.56, 3.181, 10.872], [8.408, 1.641, 6.067], [4.251, 2.934, 7.511], [5.741, 6.997, 7.738], [0.382, 2.31, 15.231], [5.97, 5.375, 7.659], [7.142, 5.053, 6.595], [6.436, 5.782, 11.708], [5.689, 0.572, 6.329], [8.088, 7.968, 7.193], [10.138, 7.206, 8.627], [0.622, 1.306, 11.725], [10.371, 10.4, 19.952], [6.015, 4.662, 10.632], [8.391, 1.663, 7.702], [3.57, 3.293, 10.548], [6.766, 9.087, 9.178], [2.854, 0.858, 6.375], [1.548, 0.157, 5.703], [4.211, 0.313, 5.659], [1.235, 0.988, 10.233], [0.391, 7.035, 10.061], [7.976, 2.612, 14.974], [2.041, 3.773, 10.571], [7.842, 9.079, 11.677], [3.017, 2.602, 14.568], [4.683, 4.481, 7.212], [7.076, 9.294, 18.573], [5.136, 6.744, 15.641], [6.026, 6.346, 14.346], [10.577, 2.92, 11.902], [3.076, 2.492, 6.45], [6.872, 2.457, 13.766], [3.884, 2.236, 11.752], [6.43, 4.784, 9.095], [10.544, 5.462, 10.508], [9.149, 4.119, 8.107], [6.762, 5.375, 13.273], [2.651, 0.53, 7.985], [5.261, 8.837, 11.171], [9.586, 7.378, 7.093], [9.504, 0.503, 5.668], [8.792, 3.213, 5.668], [6.974, 1.133, 5.478], [4.41, 4.642, 10.74], [6.045, 9.573, 6.823], [7.602, 1.977, 10.964], [5.433, 1.809, 7.366], [8.686, 4.574, 6.613], [9.988, 0.157, 11.948], [9.403, 9.125, 12.007], [1.824, 2.997, 15.608], [1.196, 0.878, 8.619], [6.136, 3.889, 13.555], [10.424, 8.464, 6.196], [8.567, 10.34, 21.639], [1.857, 2.462, 21.92], [9.032, 4.962, 21.206], [10.334, 9.043, 21.45], [10.515, 1.339, 23.793], [3.695, 1.59, 21.318], [5.367, 7.927, 21.984], [6.628, 5.575, 20.388], [2.287, 4.466, 18.588], [8.542, 6.597, 20.276], [3.516, 8.85, 21.376], [6.698, 9.411, 21.561], [7.015, 5.118, 25.182], [9.654, 3.767, 17.081], [5.266, 9.07, 25.546], [5.346, 2.78, 21.969], [5.266, 7.702, 24.076], [1.118, 5.846, 17.664], [3.51, 3.868, 23.596], [7.015, 6.586, 23.787], [10.518, 3.868, 23.599], [10.514, 5.117, 25.184], [3.513, 1.339, 23.79], [8.701, 1.301, 20.192], [5.262, 3.821, 25.546], [1.767, 9.067, 25.548], [2.903, 9.523, 17.477], [10.514, 6.587, 23.791], [2.683, 10.507, 20.724], [1.767, 3.82, 25.558], [1.764, 1.01, 25.608], [8.765, 1.013, 25.607], [3.523, 6.146, 12.765], [8.761, 6.265, 25.605], [7.022, 3.866, 23.598], [5.266, 1.011, 25.6], [5.17, 0.953, 17.137], [5.265, 2.452, 24.075], [7.022, 9.115, 23.592], [10.672, 3.573, 21.352], [1.764, 7.702, 24.073], [1.764, 6.263, 25.605], [8.765, 7.704, 24.074], [5.279, 6.57, 19.106], [9.617, 5.944, 15.419], [7.069, 2.672, 19.912], [10.156, 2.536, 19.789], [1.668, 8.141, 21.905], [10.515, 10.364, 25.179], [9.247, 1.695, 16.454], [5.043, 10.498, 21.674], [4.651, 8.314, 15.485], [3.516, 6.588, 23.791], [7.017, 10.367, 25.178], [10.517, 9.116, 23.592], [6.994, 8.058, 19.693], [7.024, 3.875, 21.497], [8.701, 7.798, 21.914], [1.764, 2.454, 24.082], [8.767, 2.456, 24.08], [3.514, 10.363, 25.177], [8.77, 3.822, 25.557], [3.613, 0.232, 15.132], [8.706, 6.158, 18.22], [3.514, 5.116, 25.182], [7.018, 1.338, 23.788], [4.471, 2.118, 19.486], [5.266, 6.264, 25.608], [8.768, 9.07, 25.549], [10.535, 9.36, 18.246], [3.514, 9.115, 23.591], [8.673, 2.542, 21.917], [1.707, 7.491, 14.181], [5.972, 2.124, 18.374], [7.832, 1.593, 17.874], [2.387, 5.926, 14.109], [9.926, 5.514, 17.089], [10.561, 0.56, 17.347], [3.414, 8.071, 11.658], [2.222, 3.035, 17.162], [10.42, 8.226, 16.469], [4.313, 9.838, 16.545], [3.655, 10.076, 12.724], [9.105, 8.765, 15.309], [5.799, 9.11, 17.63], [1.44, 4.573, 15.198], [9.803, 4.016, 14.054], [6.883, 0.036, 19.623], [1.327, 4.675, 20.229], [1.081, 5.037, 12.828], [8.536, 9.286, 17.906], [3.984, 7.886, 19.696], [10.174, 7.837, 19.78], [1.759, 1.189, 12.842], [5.63, 6.462, 17.133], [8.737, 0.009, 15.351], [7.626, 7.976, 15.566], [5.554, 1.455, 13.751], [5.849, 3.581, 17.53], [3.665, 1.214, 13.361], [3.998, 5.11, 19.058]]}, "run_times": ["melt and quench of 2 cells with the learned potential PET-MAD, 64 runs (173 atoms): 2,105 to 6,368 s each on 4 vCPUs (AMD EPYC, Intel Xeon).", "r²SCAN relaxation, 128 runs (173 atoms): 142 to 796 s each on 16 vCPUs (AMD EPYC, Intel Xeon).", "HSE06 single point, 4 runs (173 atoms): 520 to 941 s each on 16 vCPUs (AMD EPYC, Intel Xeon)."]}